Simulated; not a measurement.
{"formula": "Tc4Si7", "space_group": "P-4c2", "property": "relaxed structure and formation energy", "method": {"name": "r²SCAN", "program": "dft", "known_error": "On alloys and other crystals with few anions or none in our tests, it missed measured formation enthalpies by 0.05 eV per atom and volumes by 1.5% on average. Its competing phases and elements may have used any of our builds. Put on one zero, their energies agreed within 0.13 meV per atom in nine of ten, but about one magnetic run in fifty ended in another state."}, "notes": ["A learned potential took the relaxation's first steps, and DFT finished it. No distortion of lower symmetry was looked for, except any that an order of spins or orbitals brings, so the crystal may be unstable against one.", "The hull is built from a list of measured and predicted phases of these elements, in the same method. Most of those were relaxed by a learned potential and then loosely by DFT, which in a few left the potential's cell as it was.", "In our tests the cohesive energies of 22 transition metals missed by 0.4 eV per atom on average, and a compound carries its elements' errors in proportion.", "The density takes Tc's mass number as 98.", "A label such as Tc1 counts that element's sites, in the structure's order.", "The formation energy is relative to hcp Tc and diamond Si.", "A real form can lie above another if it is made at high pressure or temperature. DFT can also misrank two forms, as r²SCAN puts rutile above anatase, and hcp Co above bcc.", "Technetium has no stable isotope, so this crystal is radioactive.", "In an intermetallic compound, boride, carbide or silicide of a transition metal, the gap in r²SCAN can be too wide as well as too narrow."], "values": {"formation_energy_eV_per_atom": -0.557, "energy_above_hull_meV_per_atom": 13, "cohesive_energy_eV_per_atom": 5.8, "band_gap_eV": 1.18, "gap_is_direct": false, "least_direct_gap_eV": 1.26, "density_g_per_cm3": 6.58, "volume_Å3_per_atom": 13.5, "magnetic_order": "none", "dimensions_of_bonding": 3, "is_polar": false, "nearest_neighbours_Å": {"Tc–Si": 2.4}, "neighbours": {"Tc1": "10 Si (4 at 2.40, 2 at 2.77 and 4 at 2.80 Å) and 4 Tc at 3.05 Å", "Tc2, Tc3 and Tc4": "8 Si at 2.41 to 2.69 Å and 4 Tc at 3.08 to 3.11 Å", "Tc5": "8 Si at 2.40 to 2.75 Å and 4 Tc (2 at 3.05 and 2 at 3.08 Å)", "Si1 and Si3": "5 Tc at 2.40 to 2.77 Å and 5 Si at 2.48 to 2.87 Å", "Si2": "5 Tc at 2.42 to 2.80 Å and 4 Si (1 at 2.54, 1 at 2.70 and 2 at 2.79 Å)", "Si4": "4 Tc at 2.42 to 2.58 Å and 6 Si at 2.70 to 3.05 Å"}, "lowest_mixture_of_other_formulas": [{"formula": "TcSi", "space_group": "P2_13", "share_of_atoms": 0.727, "formation_energy_eV_per_atom": -0.523, "structure_is_from": "the Materials Project"}, {"formula": "Si", "share_of_atoms": 0.273}], "energy_above_that_mixture_meV_per_atom": -177}, "measured": ["Measured on TcSi1.750 (alloy, P-4c2): density 6.605 g/cm³ (X-ray)."], "structure": {"cell": {"a": 5.74, "c": 18.032}, "sites": [["Tc", "2a", 0, 0, 0.25], ["Tc", "2c", 0, 0, 0], ["Tc", "4h", 0.5, 0.5, 0.1306], ["Tc", "4i", 0, 0.5, 0.0647], ["Tc", "4i", 0, 0.5, 0.3077], ["Si", "4e", 0.3408, 0.3408, 0.25], ["Si", "8j", 0.1517, 0.1903, 0.3845], ["Si", "8j", 0.1535, 0.3298, 0.6839], ["Si", "8j", 0.2246, 0.3482, 0.959]], "relaxed_in": "r²SCAN", "before_relaxation": {"source": "a calculated one from the Materials Project", "space_group": "P-4c2", "cell": {"a": 5.742, "c": 18.035}, "sites": [["Tc", "2a", 0, 0, 0.25], ["Tc", "2c", 0, 0, 0], ["Tc", "4h", 0.5, 0.5, 0.1306], ["Tc", "4i", 0, 0.5, 0.0647], ["Tc", "4i", 0, 0.5, 0.3076], ["Si", "4e", 0.3408, 0.3408, 0.25], ["Si", "8j", 0.1515, 0.19, 0.3844], ["Si", "8j", 0.1537, 0.3299, 0.6839], ["Si", "8j", 0.2251, 0.3481, 0.9591]]}}, "notes_on_the_results": {"notes": ["The crystal lies 13 meV per atom above another structure of this formula, one built by analogy with a form of Re₄Si₇, in space group Cm. That structure has a formation energy of −0.570 eV per atom and 13.5 Å³ per atom, and is listed with 22 atoms in its primitive cell. On its own mesh of k-points, that structure's gap is 0.3 eV in r²SCAN (a full calculation, which looks between those k-points, may find it up to 1 eV narrower, or closed).", "The relaxed crystal is itself among the listed phases, one from the Materials Project, and the Materials Project or the COD lists a sample in its space group.", "No moments survive from a start with parallel spins.", "The band gap is indirect, from Γ to X. The least direct gap lies at a point near k = (0, 0, 0.21). Here k is in the reciprocal axes of the conventional cell."]}, "run_times": {"relaxation_and_ground_state": ["The learned potential PET-MAD, first guess at the structure, which DFT may not use (44 atoms): 15 s on 4 vCPUs (AMD EPYC).", "r²SCAN single point (44 atoms, 16 k-points, spin-polarised): 50 s on 4 vCPUs (AMD EPYC).", "r²SCAN single point (44 atoms, 64 k-points): 20 s on 16 vCPUs (AMD EPYC).", "r²SCAN relaxation (44 atoms, 16 k-points, 6 steps): 17 s on 16 vCPUs (AMD EPYC).", "r²SCAN single point with band energies, 3 runs (44 atoms, 16 k-points): from 13 s (bands at 6 k-points) to 28 s (bands at 30 k-points) on 16 vCPUs (AMD EPYC), summing to 59 s.", "Together these used 30 vCPU-minutes."]}}